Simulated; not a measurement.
{"formula": "RbPrBeF6", "space_group": "P2_1/m", "property": "effective masses", "method": {"name": "r²SCAN without spin–orbit coupling or phonons, as the bare bands' conductivity masses, averaged over each edge's carriers at 300 K", "program": "Our DFT code and BoltzTraP2 26.3.1"}, "notes": ["A carrier's mass is the harmonic mean over directions.", "The distance to the next band is the least at one k-point, among the states within 0.1 eV of the edge.", "A density-of-states mass gives the effective density of states at 300 K, and can lie under the conductivity mass where a band isn't parabolic.", "Real 4f levels, which are left out, can lie within the gap, and then take the place of a band edge.", "Coordinates of k are in the reciprocal axes of the conventional cell.", "The remaining notes are on the crystal's structure and ground state.", "Pr is calculated as trivalent, with its 4f electrons held in the core, so their moment and levels are left out. Its PAW file is pslibrary's, regenerated with an added f projector that was set by agreement with VASP.", "Pr's filled 4f level can really lie above the anions' bands, and narrow the gap greatly.", "The gap in r²SCAN is usually too narrow, unless a real 4f level lies inside it."], "caution": "Some of these results are doubtful; see the notes after them.", "values": {"electron_mass_mₑ": 0.9, "electron_masses_by_direction_mₑ": {"at 7° from [101]": 0.78, "along b": 0.87, "at 15° from [10−1]": 1.1}, "electron_density_of_states_mass_mₑ": 0.83, "effective_density_of_conduction_states_at_300_K_per_cm3": 1.9e+19, "conduction_bottom_at": "Γ", "distance_to_the_next_conduction_band_eV": 0.19, "hole_mass_mₑ": 14, "hole_masses_by_direction_mₑ": {"along b": 8.2, "at 17° from c": 15, "at 17° from the normal to the bc plane": 37}, "hole_density_of_states_mass_mₑ": 9.5, "effective_density_of_valence_states_at_300_K_per_cm3": 7.4e+20, "valence_top_at": "zone-boundary point k = (0.5, 0, −0.5)", "distance_to_the_next_valence_band_eV": 0.0}, "structure": {"cell": {"a": 6.492, "b": 6.105, "c": 7.376, "beta": 112.98}, "sites": [["Rb", "2e", 0.081, 0.25, 0.2194], ["Pr", "2e", 0.3868, 0.25, 0.8165], ["Be", "2e", 0.7651, 0.25, 0.5307], ["F", "2e", 0.5567, 0.25, 0.581], ["F", "2e", 0.9801, 0.25, 0.7237], ["F", "4f", 0.2329, 0.5453, 0.5933], ["F", "4f", 0.3121, 0.5023, 0.0309]], "relaxed_in": "r²SCAN", "starting_structure": "a guess, made by putting other elements into another crystal's structure, and relaxing or resizing it with learned potentials"}, "ground_state": {"method": "r²SCAN", "program": "our DFT code", "energy_above_hull_meV_per_atom": 2, "magnetic_order_without_4f_moments": "none"}, "notes_on_the_results": {"on_the_method": {"known_error": "We have no test on bands as narrow as its holes', whose masses depend strongly on the functional, and whose real carriers often hop as small polarons."}}, "run_times": {"this_property": ["Our DFT code, r²SCAN single point with band energies, 5 runs (18 atoms, 36 k-points): from 4 s (bands at 66 k-points) to 24 s (bands at 320 k-points) on 16 vCPUs, summing to 67 s.", "BoltzTraP2, band interpolation and Boltzmann transport (18 atoms, 13 bands, 323 irreducible k-points): 6 s on 4 vCPUs (AMD EPYC).", "Together these used 18 vCPU-minutes."]}}